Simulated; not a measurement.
{"formula": "C10H8CdCl2N2", "space_group": "C2/c", "property": "spin–orbit splittings at the band edges", "method": {"name": "r²SCAN with spin–orbit coupling", "program": "dft", "known_error": "In our tests on 11 semiconductors with no atom heavier than tellurium, r²SCAN's split-off energies were typically 5% under the measured ones (in Carrier and Wei, arXiv:cond-mat/0403409), while its gaps are usually too narrow, and its spin splittings have had only one test against measurement (Sakano et al., arXiv:1205.3005)."}, "notes": ["The bands, and so the gap, were made self-consistent with spin–orbit coupling, with no atom moved.", "The crystal has an inversion, which with time reversal keeps every level twofold, so no band's spins are split.", "Coordinates of k are in the reciprocal axes of the conventional cell.", "The remaining notes are on the crystal's structure and ground state.", "The gap in r²SCAN+rVV10 is typically 20 to 30% too narrow, by our tests."], "values": {"r²SCAN_gap_without_the_coupling_eV": 3.06, "r²SCAN_gap_with_the_coupling_eV": 3.06, "valence_top_at": "near k = (0.17, 0, −0.33)", "conduction_bottom_at": "zone-boundary point k = (1, 0, 0)", "valence_spin_splitting_meV": 0, "valence_spin_splitting_coefficient_α_eV_Å": 0, "conduction_spin_splitting_meV": 0, "conduction_spin_splitting_coefficient_α_eV_Å": 0}, "structure": {"cell": {"a": 16.997, "b": 9.243, "c": 7.008, "beta": 108.8}, "sites": [["N", "8f", 0.0759, 0.1992, 0.393], ["H", "8f", 0.06, 0.1622, 0.8339], ["H", "8f", 0.1754, 0.3131, 0.5744], ["H", "8f", 0.2023, 0.1497, 0.0667], ["H", "8f", 0.2355, 0.4075, 0.3079], ["Cd", "4e", 0, 0.4075, 0.25], ["C", "8f", 0.0426, 0.0701, 0.3233], ["C", "8f", 0.0868, 0.0577, 0.8868], ["C", "8f", 0.1531, 0.2054, 0.5221], ["C", "8f", 0.1674, 0.0506, 0.0187], ["C", "8f", 0.2019, 0.0832, 0.5873], ["Cl", "8f", 0.0968, 0.4194, 0.0073]], "relaxed_in": "r²SCAN+rVV10", "starting_structure": "a measured one from the Crystallography Open Database"}, "ground_state": {"method": "r²SCAN+rVV10", "program": "dft", "energy_above_hull_meV_per_atom": 192, "magnetic_order": "none"}, "notes_on_the_results": {"notes": ["Without the coupling, neither edge is a threefold level that lies clear of the other bands, so no split-off energy is given."]}, "run_times": {"this_property": ["r²SCAN single point, 2 runs (46 atoms): 8 s (24 k-points) and 12 s (80 k-points) on 16 vCPUs (AMD EPYC).", "r²SCAN single point with band energies, 3 runs (46 atoms, 24 k-points): from 8 s (bands at 11 k-points) to 18 s (bands at 64 k-points) on 16 vCPUs (AMD EPYC), summing to 38 s.", "r²SCAN+SOC single point with band energies (46 atoms, 24 k-points, with a search for the band edges over many further k-points): 26 s on 16 vCPUs (AMD EPYC).", "Together these used 22 vCPU-minutes."]}}